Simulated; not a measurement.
{"formula": "MoF5", "space_group": "C2/m", "property": "relaxed structure and ground state", "method": {"name": "r²SCAN", "program": "VASP 6.6.1", "in_general": "The crystal is relaxed with density functional theory in VASP, a plane-wave PAW code, using r²SCAN, a meta-GGA functional, with spin. DFT starts from a learned potential's guess (PET-MAD or PET-OMat) where that lies near the starting structure, and from the starting structure too where the guess goes far. A few collinear magnetic orders are tried wherever a moment survives, and the relaxation keeps the starting symmetry unless such an order lowers it. All this is at 0 K, for perfectly ordered crystals, without zero-point energy, spin–orbit coupling, a Hubbard U or long-range dispersion forces. VASP gives the energies, forces and stresses, and our own optimiser moves the atoms and the cell, with the stress corrected for the finite cutoff."}, "values": {"volume_Å3_per_atom": 14.57, "density_g_per_cm3": 3.63, "formation_energy_eV_per_atom": -2.7, "cohesive_energy_eV_per_atom": 4.33, "band_gap_eV": 0.8, "least_direct_gap_eV": 0.8, "magnetic_order": "ferrimagnetic", "net_spin_moment_μB_per_formula_unit": 0.0, "largest_atomic_spin_moment_μB": 0.47}, "structure": {"cell": {"a": 9.584, "b": 14.262, "c": 5.15, "beta": 96.48}, "sites": [["Mo", "4g", 0, 0.2042, 0], ["Mo", "4i", 0.2586, 0, 0.7528], ["F", "4i", 0.1344, 0, 0.4594], ["F", "4i", 0.3318, 0, 0.0937], ["F", "8j", 0.1032, 0.1845, 0.3129], ["F", "8j", 0.1165, 0.2933, 0.8823], ["F", "8j", 0.1275, 0.1018, 0.8731], ["F", "8j", 0.1278, 0.4073, 0.3538]], "relaxed_in": "r²SCAN", "starting_structure": "a calculated one from the Materials Project", "before_relaxation": {"space_group": "C2/m", "cell": {"a": 9.505, "b": 14.109, "c": 5.052, "beta": 96.62}, "sites": [["Mo", "4g", 0, 0.2069, 0], ["Mo", "4i", 0.2596, 0, 0.7422], ["F", "4i", 0.1328, 0, 0.4434], ["F", "4i", 0.3372, 0, 0.0886], ["F", "8j", 0.1055, 0.1878, 0.3192], ["F", "8j", 0.1186, 0.2966, 0.8807], ["F", "8j", 0.1272, 0.1024, 0.8696], ["F", "8j", 0.1272, 0.4053, 0.3667]]}}, "notes_on_the_results": {"notes": ["Relaxed MoF₅: space group C2/m, 24 atoms in the primitive cell, 14.57 Å³ per atom, 3.63 g/cm³", "Neighbours: Mo1 has 6 F (2 at 1.81, 2 at 1.84 and 2 at 2.06 Å) [MoF₆ octahedron, uneven bonds, angles 84 to 96°]. Mo2 has 6 F (2 at 1.82, 2 at 1.84 and 2 at 2.06 Å) [MoF₆ octahedron, uneven bonds, angles 83 to 96°]. F1, F2, F3, F4 and F6 have 1 Mo at 1.81 to 1.84 Å. F5 has 2 Mo at 2.06 Å (179° apart).", "The strongest bonds, judged by their lengths, form separate Mo₄F₂₀ groups, and the shortest contact between those is F–F at 2.66 Å.", "Formation energy: −2.700 eV per atom, from bcc Mo (space group Im-3m) and F₂ molecules.", "Cohesive energy: 4.33 eV per atom, from free atoms. The elements' own are Mo 5.61, F 0.84.", "Magnetism: ferrimagnetic, with no net moment. Its opposed Mo moments are equal, as in an antiferromagnet, and it counts as ferrimagnetic only because no symmetry relates their sites. Spins are opposed in all of the Mo1–Mo2 pairs at 4.12 Å and in all at 4.91 Å. The pairs that F bridges at over 140° are Mo–F–Mo at 4.12 Å (179°), all opposed. The moments within atomic spheres, whose radii are about 0.4 of each atom's shortest bond and so grow with it, are Mo1 0.47, Mo2 −0.47, F4 0.06, F6 −0.06 μB.", "No state is clearly lower than this one, of those found from 15 collinear starts. On the structure relaxed from parallel spins, rougher runs with fewer k-points give the states these energies in meV per Mo, by the share of pairs that are opposed: all of Mo1–Mo2 at 4.13 Å, none at 4.91 Å and none of Mo1–Mo1 at 5.18 Å, −32; all of Mo1–Mo2 at 4.13 Å, all at 4.91 Å and all of Mo1–Mo1 at 5.18 Å, −31; this order (all of Mo1–Mo2 at 4.13 Å, all at 4.91 Å and none of Mo1–Mo1 at 5.18 Å), −27; parallel, 0. With each relaxed and with the full k-points, this state lies 28 meV per Mo below parallel spins. The list leaves out further states, from −24 up.", "Band gap (r²SCAN): 0.80 eV, direct, at the zone-boundary point k = (0.5, 0.5, −0.5). Both edges belong to the spin of the negative moments. The valence bands are as high at Γ, to within 0.01 eV. Here k is in the reciprocal axes of the conventional cell."]}, "run_times": {"this_calculation": ["VASP, r²SCAN single point, 2 runs (24 atoms, light settings): 6.2 min (30 k-points) and 7.2 min (16 k-points, spin-polarised) on 4 vCPUs (Intel Xeon).", "VASP, r²SCAN single point, 19 runs (spin-polarised): from 3.1 min (24 atoms, 30 k-points, light settings) to 26 min (48 atoms, 24 k-points, light settings) on 16 vCPUs (AMD EPYC), summing to 3.8 h.", "The learned potential PET-OMat, finite-difference Hessian to precondition DFT's relaxation, 6 runs: from 11 s (24 atoms) to 16 s (48 atoms) on 4 vCPUs (AMD EPYC), summing to 81 s.", "VASP, r²SCAN relaxation, 2 runs (24 atoms, 36 k-points, spin-polarised): 22 min (6 steps) and 28 min (5 steps) on 16 vCPUs (AMD EPYC).", "VASP, r²SCAN relaxation, 4 runs (spin-polarised): from 9.5 min (24 atoms, 72 k-points, 3 steps) to 63 min (48 atoms, 36 k-points, 3 steps) on 32 vCPUs (AMD EPYC), summing to 2.1 h.", "VASP, r²SCAN single point with band energies (24 atoms, 72 k-points, bands at 199 k-points, spin-polarised): 46 min on 16 vCPUs (AMD EPYC).", "Together these used 155 vCPU-hours."]}}